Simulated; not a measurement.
{"formula": "CsIn2TiCl6", "space_group": "C2/m", "property": "band gap", "method": {"name": "HSE06, without phonons or spin–orbit coupling", "program": "dft", "known_error": "In our tests on 44 magnetic insulators of 3d metals, HSE06 missed the measured gap, mostly an edge of absorption, by 0.7 eV on average, and was usually too wide."}, "notes": ["Whether the gap is direct is judged in the zone of the magnetic cell, which is twice as large as the crystal's primitive cell and folds its bands.", "Excitations within a partly filled d shell can absorb light far below this gap.", "HSE06 with spin–orbit coupling isn't set up here for magnets.", "Spin–orbit coupling, which is left out, may change this gap.", "The remaining notes are on the crystal's structure and ground state.", "r²SCAN+U+rVV10 can choose the wrong magnetic order, or give one to a crystal that really has none.", "A U can give moments to a compound with one d electron that really has none, as it does the metal SrVO₃, and VO₂, whose ions really pair.", "With a U, an order of the d orbitals can distort a crystal far more than it really does."], "structure": {"cell": {"a": 11.811, "b": 7.018, "c": 8.238, "beta": 112.71}, "sites": [["Cs", "2a", 0, 0, 0], ["In", "4i", 0.2101, 0, 0.679], ["Ti", "2d", 0, 0.5, 0.5], ["Cl", "4i", 0.323, 0, 0.2315], ["Cl", "8j", 0.0929, 0.2541, 0.3779]], "relaxed_in": "r²SCAN+U+rVV10 (U = 1.4 eV on Ti)", "starting_structure": "a calculated one from the Alexandria database"}, "values": {"band_gap_eV": 2.61, "gap_type": "indirect", "least_direct_gap_eV": 2.67, "band_gap_with_spin_orbit_eV": null, "sizes_of_the_largest_moments_within_atomic_spheres_μB": {"Ti": 0.81}}, "ground_state": {"method": "r²SCAN+U+rVV10", "program": "dft", "energy_above_hull_meV_per_atom": 45, "band_gap_eV": 1.74, "magnetic_order": "antiferromagnetic"}, "notes_on_the_results": {"notes": ["The remaining notes are on the crystal's structure and ground state.", "The crystal's relaxation began in space group R3 with 10 atoms in the primitive cell, and didn't keep that symmetry, though it ended within 0.03 Å of some that it had lacked."]}, "run_times": {"this_property": ["HSE06 single point with band energies (20 atoms, 18 k-points, bands at 6 k-points, spin-polarised): 88 s on 32 vCPUs (Intel Xeon)."]}}